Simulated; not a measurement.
{"formula": "GdCrIrO6", "space_group": "P-31c", "property": "Mössbauer parameters", "of": {"nucleus": "193Ir"}, "method": {"name": "r²SCAN", "program": "dft", "known_error": "These runs use the DFT code's usual PAW data, as the ground state did."}, "notes": ["The hyperfine field rests on the calculated magnetic order, leaves out its orbital and dipolar parts, which can be as large, and isn't given as a value. It has hardly been tested at this nucleus, and may be several times off.", "Spin–orbit coupling is left out, which can move the gradients at and beside Gd and Ir. In our tests it moved some heavy elements' by next to nothing, and Bi's in Bi₂Se₃ by over half.", "The gradients are those of the magnetic state, whose order, uneven filling of the orbitals or slight distortion can give a site a gradient or an asymmetry that the structure's symmetry forbids.", "The gradient at Ir depends on how its open d shell is filled, which spin–orbit coupling, left out here, can change. In our tests on four salts of Fe with nearly degenerate d orbitals, the splittings were mostly 1.6 to 3 times too large.", "The remaining notes are on the crystal's structure and ground state.", "The magnetic orders were compared without spin–orbit coupling, which is strong on Ir, and can change which is lowest.", "r²SCAN+U can choose the wrong magnetic order, or give one to a crystal that really has none."], "caution": "The crystal's structure or ground state is in some doubt; see the notes after the results.", "values": {"sites": {"Ir": {"isomer_shift_mm_per_s": 0.41, "quadrupole_splitting_mm_per_s": 1.06, "Vzz_1e21_V_per_m2": 6.85, "asymmetry": 0, "Vzz_axis": "along c", "contact_hyperfine_field_T": null}}}, "structure": {"cell": {"a": 5.102, "c": 9.819}, "sites": [["Gd", "2b", 0, 0, 0], ["Cr", "2c", "1/3", "2/3", 0.25], ["Ir", "2d", "2/3", "1/3", 0.25], ["O", "12i", 0.0022, 0.3654, 0.6419]], "relaxed_in": "r²SCAN+U (U = 1 eV on Cr)", "starting_structure": "a calculated one from the Open Quantum Materials Database"}, "ground_state": {"method": "r²SCAN+U", "program": "dft", "energy_above_hull_meV_per_atom": 51, "magnetic_order": "ferrimagnetic"}, "notes_on_the_results": {"notes": ["The parameters are for atoms at rest. Velocities are for the γ ray of 73 keV. They are calculated without the U, on the structure and in the magnetic order that r²SCAN+U gave. The splitting has the sign of eQVzz, for the ground level's tabulated quadrupole moment Q of +751 mb (Stone, IAEA, INDC(NDS)-0833, 2021).", "At Ir the calculation gives a contact hyperfine field of +96.7 T, counted as positive along the crystal's net spin moment.", "By Löwdin's projections in the DFT code, Ir's d orbitals hold 6.66 electrons, and dxy + dx²−y² − (dxz + dyz)/2 − dz² is 0.00, with z along the axis of Vzz. These counts move charge from anions to cations, so they compare only between sites with like neighbours, and to about 0.03 electron. A positive imbalance makes Vzz more positive, but uneven p orbitals, which aren't counted, often outweigh it.", "The isomer shift is against Ir metal, from the density at the nucleus by a straight line that is fitted to the measured shifts of 7 sites. So few sites make the known error itself unsure, and five of them are complex ions, which we calculated in salts of our own choice.", "The remaining notes are on the crystal's structure and ground state.", "The electrons with a U may settle in several states, and this is the lowest that a search found in this cell.", "The crystal has moments on Ir, which has no U, and in our tests on such compounds so narrow a gap in r²SCAN+U was typically a seventh of HSE06's."]}, "run_times": {"this_property": ["r²SCAN single point with electric field gradients (18 atoms, 1,183 k-points, spin-polarised): 54 s on 16 vCPUs (Intel Xeon).", "r²SCAN single point with electric field gradients on a coarser k-mesh as a check (18 atoms, 500 k-points, spin-polarised): 2.5 min on 4 vCPUs (Intel Xeon).", "r²SCAN single point (18 atoms, 48 k-points, spin-polarised): 77 s on 4 vCPUs (Intel Xeon).", "r²SCAN single point, 3 runs (18 atoms, spin-polarised): from 31 s to 80 s (both of those: 500 k-points) on 16 vCPUs, summing to 2.7 min.", "Together these used 72 vCPU-minutes."]}}